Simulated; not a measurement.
{"series": "Core levels after adsorption of Si(OEt)4 on Ru(0001)", "what_changes": "how the surface is ended", "about": "These values are gathered from the members' own records, and the series may have further members that aren't given here. A pair of members is compared in the methods that have both. The methods disagree on it if two put it in opposite orders, each by more than any stated margin, and it's otherwise too close to tell if one is within that margin. Signs are counted likewise. A percentage is null where the mean size is within the margin. Agreement between methods doesn't show that they're right.", "quantities": [{"quantity": "Si 2p3/2 binding energy from the Fermi level, in eV", "methods_and_checks": ["Plane-wave PAW DFT in VASP 6.6.1, as the difference of total energies with and without a core hole, corrected on a surface for the hole's periodic images. Each functional takes the same structure, which r²SCAN+rVV10 in our DFT code relaxed, mostly from a learned potential's proposal. Each element's binding energies are tied to one measured line, so the functionals' agreement on their size shows little, and it's their changes between members that test them. The runs have a frozen core, and on our test molecules r²SCAN's 2p shifts of Al, Si, P and S were on average 6 to 7% larger than all-electron PySCF's, by up to 0.6 eV, and some metals' were off by as large a share or more. A small shift whose initial- and final-state parts nearly cancel can be off by a larger one. A member with unlike atoms of an element gives the sort that its note names. Unless the quantity names an element, that atom can be of another element from one member to the next, as the one that binds comes first. Outside metals each face has its own zero, its vacuum level, so a change of binding energy between faces includes that of their potentials, and spectra wouldn't show it as it stands. Members can differ in their site and coverage, and their own records have the known errors."], "members": [{"member": "bare Ru(0001)", "note": "2p3/2 of Si in Si(OEt)4, bonded to 4 O; its own record has a doubt; its sort is unchecked against measurements. With a hole in every cell the work function is under 2 eV, so the species probably draws too many electrons.", "r²SCAN": 103.53, "RPBE": 103.32, "PBEsol": 103.19}, {"member": "Ru(0001), with a quarter layer of O in hcp hollows (2×2)", "note": "2p3/2 of Si in Si(OEt)4, bonded to 4 O; its own record has a doubt; its sort is unchecked against measurements. With a hole in every cell the work function is under 2 eV, so the species probably draws too many electrons.", "r²SCAN": 102.89, "RPBE": 102.76, "PBEsol": 102.61}], "agreement": {"margin": 0.1, "all methods": {"on_each_member's_sign": {"agree": 2, "disagree": 0}, "on_each_pair's_order": {"agree": 1, "disagree": 0}}, "RPBE against r²SCAN": {"on_each_member's_sign": {"agree": 2, "disagree": 0}, "on_each_pair's_order": {"agree": 1, "disagree": 0}, "mean_difference": -0.17, "mean_absolute_difference_as_percent_of_the_mean_size": 0.2, "mean_absolute_difference_in_changes_between_members_as_percent_of_their_mean_size": 12.5}, "PBEsol against r²SCAN": {"on_each_member's_sign": {"agree": 2, "disagree": 0}, "on_each_pair's_order": {"agree": 1, "disagree": 0}, "mean_difference": -0.31, "mean_absolute_difference_as_percent_of_the_mean_size": 0.3, "mean_absolute_difference_in_changes_between_members_as_percent_of_their_mean_size": 9.4}}}, {"quantity": "shift from free Si(OEt)4's Si bonded to 4 O, in eV", "methods_and_checks": ["Plane-wave PAW DFT in VASP 6.6.1, as the difference of total energies with and without a core hole, corrected on a surface for the hole's periodic images. Each functional takes the same structure, which r²SCAN+rVV10 in our DFT code relaxed, mostly from a learned potential's proposal. Each element's binding energies are tied to one measured line, so the functionals' agreement on their size shows little, and it's their changes between members that test them. The runs have a frozen core, and on our test molecules r²SCAN's 2p shifts of Al, Si, P and S were on average 6 to 7% larger than all-electron PySCF's, by up to 0.6 eV, and some metals' were off by as large a share or more. A small shift whose initial- and final-state parts nearly cancel can be off by a larger one. A member with unlike atoms of an element gives the sort that its note names. Unless the quantity names an element, that atom can be of another element from one member to the next, as the one that binds comes first. Outside metals each face has its own zero, its vacuum level, so a change of binding energy between faces includes that of their potentials, and spectra wouldn't show it as it stands. Members can differ in their site and coverage, and their own records have the known errors."], "members": [{"member": "bare Ru(0001)", "note": "2p3/2 of Si in Si(OEt)4, bonded to 4 O; counted from free Si(OEt)4's Si bonded to 4 O; its own record has a doubt; its sort is unchecked against measurements. With a hole in every cell the work function is under 2 eV, so the species probably draws too many electrons.", "r²SCAN": 1.08, "RPBE": 0.88, "PBEsol": 1.01}, {"member": "Ru(0001), with a quarter layer of O in hcp hollows (2×2)", "note": "2p3/2 of Si in Si(OEt)4, bonded to 4 O; counted from free Si(OEt)4's Si bonded to 4 O; its own record has a doubt; its sort is unchecked against measurements. With a hole in every cell the work function is under 2 eV, so the species probably draws too many electrons.", "r²SCAN": 0.6, "RPBE": 0.47, "PBEsol": 0.56}], "agreement": {"margin": 0.1, "all methods": {"on_each_member's_sign": {"agree": 2, "disagree": 0}, "on_each_pair's_order": {"agree": 1, "disagree": 0}}, "RPBE against r²SCAN": {"on_each_member's_sign": {"agree": 2, "disagree": 0}, "on_each_pair's_order": {"agree": 1, "disagree": 0}, "mean_difference": -0.165, "mean_absolute_difference_as_percent_of_the_mean_size": 19.6, "mean_absolute_difference_in_changes_between_members_as_percent_of_their_mean_size": 14.6}, "PBEsol against r²SCAN": {"on_each_member's_sign": {"agree": 2, "disagree": 0}, "on_each_pair's_order": {"agree": 1, "disagree": 0}, "mean_difference": -0.055, "mean_absolute_difference_as_percent_of_the_mean_size": 6.5, "mean_absolute_difference_in_changes_between_members_as_percent_of_their_mean_size": 6.3}}}, {"quantity": "O 1s binding energy from the Fermi level, in eV", "methods_and_checks": ["Plane-wave PAW DFT in VASP 6.6.1, as the difference of total energies with and without a core hole, corrected on a surface for the hole's periodic images. Each functional takes the same structure, which r²SCAN+rVV10 in our DFT code relaxed, mostly from a learned potential's proposal. Each element's binding energies are tied to one measured line, so the functionals' agreement on their size shows little, and it's their changes between members that test them. The runs have a frozen core, and on our test molecules r²SCAN's 2p shifts of Al, Si, P and S were on average 6 to 7% larger than all-electron PySCF's, by up to 0.6 eV, and some metals' were off by as large a share or more. A small shift whose initial- and final-state parts nearly cancel can be off by a larger one. A member with unlike atoms of an element gives the sort that its note names. Unless the quantity names an element, that atom can be of another element from one member to the next, as the one that binds comes first. Outside metals each face has its own zero, its vacuum level, so a change of binding energy between faces includes that of their potentials, and spectra wouldn't show it as it stands. Members can differ in their site and coverage, and their own records have the known errors."], "members": [{"member": "bare Ru(0001)", "note": "1s of O in Si(OEt)4, bonded to C and Si, and to Ru of the surface; its own record has a doubt; its sort is unchecked against measurements. With a hole in every cell the work function is under 2 eV, so the species probably draws too many electrons.", "r²SCAN": 533.19, "RPBE": 533.06, "PBEsol": 533.13}, {"member": "Ru(0001), with a quarter layer of O in hcp hollows (2×2)", "note": "1s of O in Si(OEt)4, bonded to C and Si, and to Ru of the surface; its sort is unchecked against measurements", "r²SCAN": 532.43, "RPBE": 532.38, "PBEsol": 532.45}], "agreement": {"margin": 0.1, "all methods": {"on_each_member's_sign": {"agree": 2, "disagree": 0}, "on_each_pair's_order": {"agree": 1, "disagree": 0}}, "RPBE against r²SCAN": {"on_each_member's_sign": {"agree": 2, "disagree": 0}, "on_each_pair's_order": {"agree": 1, "disagree": 0}, "mean_difference": -0.09, "mean_absolute_difference_as_percent_of_the_mean_size": 0.0, "mean_absolute_difference_in_changes_between_members_as_percent_of_their_mean_size": 10.5}, "PBEsol against r²SCAN": {"on_each_member's_sign": {"agree": 2, "disagree": 0}, "on_each_pair's_order": {"agree": 1, "disagree": 0}, "mean_difference": -0.02, "mean_absolute_difference_as_percent_of_the_mean_size": 0.0, "mean_absolute_difference_in_changes_between_members_as_percent_of_their_mean_size": 10.5}}}, {"quantity": "shift from free Si(OEt)4's O bonded to C and Si, in eV", "methods_and_checks": ["Plane-wave PAW DFT in VASP 6.6.1, as the difference of total energies with and without a core hole, corrected on a surface for the hole's periodic images. Each functional takes the same structure, which r²SCAN+rVV10 in our DFT code relaxed, mostly from a learned potential's proposal. Each element's binding energies are tied to one measured line, so the functionals' agreement on their size shows little, and it's their changes between members that test them. The runs have a frozen core, and on our test molecules r²SCAN's 2p shifts of Al, Si, P and S were on average 6 to 7% larger than all-electron PySCF's, by up to 0.6 eV, and some metals' were off by as large a share or more. A small shift whose initial- and final-state parts nearly cancel can be off by a larger one. A member with unlike atoms of an element gives the sort that its note names. Unless the quantity names an element, that atom can be of another element from one member to the next, as the one that binds comes first. Outside metals each face has its own zero, its vacuum level, so a change of binding energy between faces includes that of their potentials, and spectra wouldn't show it as it stands. Members can differ in their site and coverage, and their own records have the known errors."], "members": [{"member": "bare Ru(0001)", "note": "1s of O in Si(OEt)4, bonded to C and Si, and to Ru of the surface; counted from free Si(OEt)4's O bonded to C and Si; its own record has a doubt; its sort is unchecked against measurements. With a hole in every cell the work function is under 2 eV, so the species probably draws too many electrons.", "r²SCAN": 0.68, "RPBE": 0.49, "PBEsol": 0.65}, {"member": "Ru(0001), with a quarter layer of O in hcp hollows (2×2)", "note": "1s of O in Si(OEt)4, bonded to C and Si, and to Ru of the surface; counted from free Si(OEt)4's O bonded to C and Si; its sort is unchecked against measurements", "r²SCAN": 0.09, "RPBE": -0.03, "PBEsol": 0.09}], "agreement": {"margin": 0.1, "all methods": {"on_each_member's_sign": {"agree": 1, "disagree": 0, "too_close_to_tell": 1}, "on_each_pair's_order": {"agree": 1, "disagree": 0}}, "RPBE against r²SCAN": {"on_each_member's_sign": {"agree": 1, "disagree": 0, "too_close_to_tell": 1}, "on_each_pair's_order": {"agree": 1, "disagree": 0}, "mean_difference": -0.155, "mean_absolute_difference_as_percent_of_the_mean_size": 40.3, "mean_absolute_difference_in_changes_between_members_as_percent_of_their_mean_size": 11.9}, "PBEsol against r²SCAN": {"on_each_member's_sign": {"agree": 1, "disagree": 0, "too_close_to_tell": 1}, "on_each_pair's_order": {"agree": 1, "disagree": 0}, "mean_difference": -0.015, "mean_absolute_difference_as_percent_of_the_mean_size": 3.9, "mean_absolute_difference_in_changes_between_members_as_percent_of_their_mean_size": 5.1}}}, {"quantity": "C 1s binding energy from the Fermi level, in eV", "methods_and_checks": ["Plane-wave PAW DFT in VASP 6.6.1, as the difference of total energies with and without a core hole, corrected on a surface for the hole's periodic images. Each functional takes the same structure, which r²SCAN+rVV10 in our DFT code relaxed, mostly from a learned potential's proposal. Each element's binding energies are tied to one measured line, so the functionals' agreement on their size shows little, and it's their changes between members that test them. The runs have a frozen core, and on our test molecules r²SCAN's 2p shifts of Al, Si, P and S were on average 6 to 7% larger than all-electron PySCF's, by up to 0.6 eV, and some metals' were off by as large a share or more. A small shift whose initial- and final-state parts nearly cancel can be off by a larger one. A member with unlike atoms of an element gives the sort that its note names. Unless the quantity names an element, that atom can be of another element from one member to the next, as the one that binds comes first. Outside metals each face has its own zero, its vacuum level, so a change of binding energy between faces includes that of their potentials, and spectra wouldn't show it as it stands. Members can differ in their site and coverage, and their own records have the known errors."], "members": [{"member": "bare Ru(0001)", "note": "1s of C in Si(OEt)4, bonded to 2 H, O and C; its own record has a doubt; its sort is unchecked against measurements. With a hole in every cell the work function is under 2 eV, so the species probably draws too many electrons.", "r²SCAN": 286.87, "RPBE": 286.73, "PBEsol": 286.66}, {"member": "Ru(0001), with a quarter layer of O in hcp hollows (2×2)", "note": "1s of C in Si(OEt)4, bonded to 2 H, O and C; its own record has a doubt; its sort is unchecked against measurements. With a hole in every cell the work function is under 2 eV, so the species probably draws too many electrons.", "r²SCAN": 286.37, "RPBE": 286.3, "PBEsol": 286.23}], "agreement": {"margin": 0.1, "all methods": {"on_each_member's_sign": {"agree": 2, "disagree": 0}, "on_each_pair's_order": {"agree": 1, "disagree": 0}}, "RPBE against r²SCAN": {"on_each_member's_sign": {"agree": 2, "disagree": 0}, "on_each_pair's_order": {"agree": 1, "disagree": 0}, "mean_difference": -0.105, "mean_absolute_difference_as_percent_of_the_mean_size": 0.0, "mean_absolute_difference_in_changes_between_members_as_percent_of_their_mean_size": 14.0}, "PBEsol against r²SCAN": {"on_each_member's_sign": {"agree": 2, "disagree": 0}, "on_each_pair's_order": {"agree": 1, "disagree": 0}, "mean_difference": -0.175, "mean_absolute_difference_as_percent_of_the_mean_size": 0.1, "mean_absolute_difference_in_changes_between_members_as_percent_of_their_mean_size": 14.0}}}, {"quantity": "shift from free Si(OEt)4's C bonded to 2 H, O and C, in eV", "methods_and_checks": ["Plane-wave PAW DFT in VASP 6.6.1, as the difference of total energies with and without a core hole, corrected on a surface for the hole's periodic images. Each functional takes the same structure, which r²SCAN+rVV10 in our DFT code relaxed, mostly from a learned potential's proposal. Each element's binding energies are tied to one measured line, so the functionals' agreement on their size shows little, and it's their changes between members that test them. The runs have a frozen core, and on our test molecules r²SCAN's 2p shifts of Al, Si, P and S were on average 6 to 7% larger than all-electron PySCF's, by up to 0.6 eV, and some metals' were off by as large a share or more. A small shift whose initial- and final-state parts nearly cancel can be off by a larger one. A member with unlike atoms of an element gives the sort that its note names. Unless the quantity names an element, that atom can be of another element from one member to the next, as the one that binds comes first. Outside metals each face has its own zero, its vacuum level, so a change of binding energy between faces includes that of their potentials, and spectra wouldn't show it as it stands. Members can differ in their site and coverage, and their own records have the known errors."], "members": [{"member": "bare Ru(0001)", "note": "1s of C in Si(OEt)4, bonded to 2 H, O and C; counted from free Si(OEt)4's C bonded to 2 H, O and C; its own record has a doubt; its sort is unchecked against measurements. With a hole in every cell the work function is under 2 eV, so the species probably draws too many electrons.", "r²SCAN": -0.08, "RPBE": -0.29, "PBEsol": -0.16}, {"member": "Ru(0001), with a quarter layer of O in hcp hollows (2×2)", "note": "1s of C in Si(OEt)4, bonded to 2 H, O and C; counted from free Si(OEt)4's C bonded to 2 H, O and C; its own record has a doubt; its sort is unchecked against measurements. With a hole in every cell the work function is under 2 eV, so the species probably draws too many electrons.", "r²SCAN": -0.42, "RPBE": -0.56, "PBEsol": -0.46}], "agreement": {"margin": 0.1, "all methods": {"on_each_member's_sign": {"agree": 1, "disagree": 0, "too_close_to_tell": 1}, "on_each_pair's_order": {"agree": 1, "disagree": 0}}, "RPBE against r²SCAN": {"on_each_member's_sign": {"agree": 1, "disagree": 0, "too_close_to_tell": 1}, "on_each_pair's_order": {"agree": 1, "disagree": 0}, "mean_difference": -0.175, "mean_absolute_difference_as_percent_of_the_mean_size": 70.0, "mean_absolute_difference_in_changes_between_members_as_percent_of_their_mean_size": 20.6}, "PBEsol against r²SCAN": {"on_each_member's_sign": {"agree": 1, "disagree": 0, "too_close_to_tell": 1}, "on_each_pair's_order": {"agree": 1, "disagree": 0}, "mean_difference": -0.06, "mean_absolute_difference_as_percent_of_the_mean_size": 24.0, "mean_absolute_difference_in_changes_between_members_as_percent_of_their_mean_size": 11.8}}}, {"quantity": "shift from free Si(OEt)4's C bonded to 3 H and C, in eV", "methods_and_checks": ["Plane-wave PAW DFT in VASP 6.6.1, as the difference of total energies with and without a core hole, corrected on a surface for the hole's periodic images. Each functional takes the same structure, which r²SCAN+rVV10 in our DFT code relaxed, mostly from a learned potential's proposal. Each element's binding energies are tied to one measured line, so the functionals' agreement on their size shows little, and it's their changes between members that test them. The runs have a frozen core, and on our test molecules r²SCAN's 2p shifts of Al, Si, P and S were on average 6 to 7% larger than all-electron PySCF's, by up to 0.6 eV, and some metals' were off by as large a share or more. A small shift whose initial- and final-state parts nearly cancel can be off by a larger one. A member with unlike atoms of an element gives the sort that its note names. Unless the quantity names an element, that atom can be of another element from one member to the next, as the one that binds comes first. Outside metals each face has its own zero, its vacuum level, so a change of binding energy between faces includes that of their potentials, and spectra wouldn't show it as it stands. Members can differ in their site and coverage, and their own records have the known errors."], "members": [{"member": "bare Ru(0001)", "note": "1s of C in Si(OEt)4, bonded to 3 H and C; the mean of 3 at -0.05 and 1 at 1.42 in r²SCAN; counted from free Si(OEt)4's C bonded to 3 H and C; its own record has a doubt; its sort is unchecked against measurements. With a hole in every cell the work function is under 2 eV, so the species probably draws too many electrons.", "r²SCAN": 0.32, "RPBE": 0.1, "PBEsol": 0.26}, {"member": "Ru(0001), with a quarter layer of O in hcp hollows (2×2)", "note": "1s of C in Si(OEt)4, bonded to 3 H and C; the mean of 1 at -0.37 and 3 at 1.16 in r²SCAN; counted from free Si(OEt)4's C bonded to 3 H and C; its own record has a doubt; its sort is unchecked against measurements. With a hole in every cell the work function is under 2 eV, so the species probably draws too many electrons.", "r²SCAN": 0.78, "RPBE": 0.52, "PBEsol": 0.71}], "agreement": {"margin": 0.1, "all methods": {"on_each_member's_sign": {"agree": 1, "disagree": 0, "too_close_to_tell": 1}, "on_each_pair's_order": {"agree": 1, "disagree": 0}}, "RPBE against r²SCAN": {"on_each_member's_sign": {"agree": 1, "disagree": 0, "too_close_to_tell": 1}, "on_each_pair's_order": {"agree": 1, "disagree": 0}, "mean_difference": -0.24, "mean_absolute_difference_as_percent_of_the_mean_size": 43.6, "mean_absolute_difference_in_changes_between_members_as_percent_of_their_mean_size": 8.7}, "PBEsol against r²SCAN": {"on_each_member's_sign": {"agree": 2, "disagree": 0}, "on_each_pair's_order": {"agree": 1, "disagree": 0}, "mean_difference": -0.065, "mean_absolute_difference_as_percent_of_the_mean_size": 11.8, "mean_absolute_difference_in_changes_between_members_as_percent_of_their_mean_size": 2.2}}}, {"quantity": "shift from the substrate's own line, of a surface atom that the species has changed, in eV", "methods_and_checks": ["Plane-wave PAW DFT in VASP 6.6.1, as the difference of total energies with and without a core hole, corrected on a surface for the hole's periodic images. Each functional takes the same structure, which r²SCAN+rVV10 in our DFT code relaxed, mostly from a learned potential's proposal. Each element's binding energies are tied to one measured line, so the functionals' agreement on their size shows little, and it's their changes between members that test them. The runs have a frozen core, and on our test molecules r²SCAN's 2p shifts of Al, Si, P and S were on average 6 to 7% larger than all-electron PySCF's, by up to 0.6 eV, and some metals' were off by as large a share or more. A small shift whose initial- and final-state parts nearly cancel can be off by a larger one. A member with unlike atoms of an element gives the sort that its note names. Unless the quantity names an element, that atom can be of another element from one member to the next, as the one that binds comes first. Outside metals each face has its own zero, its vacuum level, so a change of binding energy between faces includes that of their potentials, and spectra wouldn't show it as it stands. Members can differ in their site and coverage, and their own records have the known errors."], "members": [{"member": "bare Ru(0001)", "note": "3d5/2 of surface Ru bonded to 9 Ru, and to O of the species; its sort is unchecked against measurements", "r²SCAN": -0.24, "RPBE": -0.24, "PBEsol": -0.2}, {"member": "Ru(0001), with a quarter layer of O in hcp hollows (2×2)", "note": "3d5/2 of surface Ru bonded to 9 Ru, and to O of the species; its sort is unchecked against measurements", "r²SCAN": -0.4, "RPBE": -0.39, "PBEsol": -0.34}], "agreement": {"margin": 0.1, "all methods": {"on_each_member's_sign": {"agree": 2, "disagree": 0}, "on_each_pair's_order": {"agree": 1, "disagree": 0}}, "RPBE against r²SCAN": {"on_each_member's_sign": {"agree": 2, "disagree": 0}, "on_each_pair's_order": {"agree": 1, "disagree": 0}, "mean_difference": 0.005, "mean_absolute_difference_as_percent_of_the_mean_size": 1.6, "mean_absolute_difference_in_changes_between_members_as_percent_of_their_mean_size": 6.3}, "PBEsol against r²SCAN": {"on_each_member's_sign": {"agree": 2, "disagree": 0}, "on_each_pair's_order": {"agree": 1, "disagree": 0}, "mean_difference": 0.05, "mean_absolute_difference_as_percent_of_the_mean_size": 15.6, "mean_absolute_difference_in_changes_between_members_as_percent_of_their_mean_size": 12.5}}}]}